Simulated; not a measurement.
{"formula": "ZnSeO3", "space_group": "Pbca", "property": "lattice thermal conductivity", "of": {"temperature_K": 600}, "method": {"name": "the phonons' Boltzmann equation with three-phonon, four-phonon and isotope scattering, and wave-like tunnelling between branches, on forces from r²SCAN", "program": "The DFT code, phono3py 4.13 and FourPhonon 1.3, with our own scripts for the force constants", "known_error": "In our test of r²SCAN near 300 K on 7 crystals with such strongly damped phonons, it was typically a factor of 1.4 from the measured value, and mostly too low."}, "notes": ["The conductivity is a mean over directions, for the perfect lattice as it is at 0 K, whether or not that survives to this temperature.", "The force constants were fitted to the forces in 36 randomly displaced supercells, with Born charges found by perturbation theory with r²SCAN.", "The strongest bonds set the cubic forces' share, which says little of a loosely held atom.", "The carriers' medians are weighted by the heat that each mode carries, and that of the free path needn't be the product of the other two. These medians follow whichever modes still carry the heat, so more scattering can raise them.", "Branches are counted from the lowest at each wavevector.", "The phonons' mesh has 105 wavevectors, and a listed mode's share of the heat is that of all its equivalent wavevectors together. The modes nearest Γ also stand for the longer waves that the mesh misses, so their shares, and those of the lowest frequencies, depend on the mesh. The four-phonon rates are sampled at random, so the lifetime and share of a mode that is scattered mostly that way can be far off.", "Tunnelling between branches is in the conductivity, and is left out of the shares of the heat and of the medians.", "Wavevectors q are in the reciprocal axes of the conventional cell.", "The remaining notes are on the crystal's structure and ground state.", "The gap in r²SCAN is typically 20 to 30% too narrow, by our tests."], "caution": "Some of these results are doubtful; see the notes after them.", "structure": {"cell": {"a": 6.222, "b": 11.983, "c": 7.246}, "sites": [["Zn", "8c", 0.1344, 0.0953, 0.1083], ["Se", "8c", 0.1098, 0.1425, 0.5439], ["O", "8c", 0.0185, 0.5933, 0.153], ["O", "8c", 0.1585, 0.5654, 0.5292], ["O", "8c", 0.1996, 0.233, 0.9666]], "relaxed_in": "r²SCAN", "starting_structure": "a measured one from the Crystallography Open Database"}, "values": {"conductivity_W_per_m_K": 1.4, "conductivity_by_axis_W_per_m_K": {"a": 1.8, "b": 1.5, "c": 1.0}, "isotopically_pure_conductivity_W_per_m_K": 1.5, "conductivity_in_100_nm_grains_W_per_m_K": 1.3, "conductivity_by_axis_within_one_100_nm_grain_W_per_m_K": {"a": 1.6, "b": 1.5, "c": 0.84}, "frequency_below_which_heat_is_carried_in_100_nm_grains_cm-1": {"50%": 48, "90%": 137}, "percent_of_heat_by_the_lowest_three_branches_in_100_nm_grains": 59, "lattice_thermal_diffusivity_mm2_per_s": 0.51, "isochoric_heat_capacity_MJ_per_m3_K": 2.83, "heat_carriers": {"median_free_path_nm": 7.5, "median_speed_km_per_s": 2.0, "median_lifetime_ps": 3.4, "percent_of_heat_capacity_that_carries_half_the_heat": 0.76}, "frequency_below_which_heat_is_carried_cm-1": {"50%": 42, "90%": 121}, "percent_of_heat_by_frequency_cm-1": {"0 to 25": 16, "25 to 50": 43, "50 to 75": 21, "75 to 100": 6, "100 to 125": 4, "125 to 150": 2, "150 to 175": 1, "175 to 200": 1, "200 to 225": 1, "over 225": 5}, "percent_of_heat_by_branch": {"1": 29, "2": 23, "3": 14, "4": 5, "5": 3, "6": 3, "7 to 120": 24}, "modes_that_carry_the_most_heat": [{"branch": 2, "at": "q = (1/7, 0, 1/5)", "equivalent_wavevectors": 4, "frequency_cm-1": 29, "speed_km_per_s": 2.8, "lifetime_ps": 11, "percent_of_heat": 4.3}, {"branch": 2, "at": "q = (0, 0, 1/5)", "equivalent_wavevectors": 2, "frequency_cm-1": 21, "speed_km_per_s": 2.2, "lifetime_ps": 26, "percent_of_heat": 4.3}, {"branch": 3, "at": "q = (0, 0, 1/5)", "equivalent_wavevectors": 2, "frequency_cm-1": 30, "speed_km_per_s": 3.1, "lifetime_ps": 14, "percent_of_heat": 4.2}, {"branch": 2, "at": "q = (1/7, 0, 0)", "equivalent_wavevectors": 2, "frequency_cm-1": 26, "speed_km_per_s": 3.2, "lifetime_ps": 16, "percent_of_heat": 4.1}, {"branch": 1, "at": "q = (1/7, 0, 0)", "equivalent_wavevectors": 2, "frequency_cm-1": 16, "speed_km_per_s": 2.1, "lifetime_ps": 38, "percent_of_heat": 4.1}, {"branch": 1, "at": "q = (1/7, 1/3, 1/5)", "equivalent_wavevectors": 8, "frequency_cm-1": 32, "speed_km_per_s": 2.2, "lifetime_ps": 7.5, "percent_of_heat": 3.3}, {"branch": 1, "at": "q = (1/7, 1/3, 0)", "equivalent_wavevectors": 4, "frequency_cm-1": 22, "speed_km_per_s": 2.0, "lifetime_ps": 14, "percent_of_heat": 3.0}, {"branch": 1, "at": "q = (0, 1/3, 0)", "equivalent_wavevectors": 2, "frequency_cm-1": 15, "speed_km_per_s": 1.7, "lifetime_ps": 27, "percent_of_heat": 2.7}], "heat_capacity_weighted_anharmonic_linewidth_percent_of_frequency": 7.0, "cubic_forces_at_classical_thermal_displacements_percent_of_harmonic": 22, "four_phonon_percent_of_heat_carrying_phonons_scattering": 21, "tunnelling_percent_of_conductivity": 38}, "ground_state": {"method": "r²SCAN", "program": "dft", "energy_above_hull_meV_per_atom": 0, "magnetic_order": "none"}, "notes_on_the_results": {"notes": ["The conductivity would be 17% higher without four-phonon scattering, and unchanged in the relaxation-time approximation.", "Our own correction for the longest sound waves, which phono3py's mesh samples poorly, gives 11% of the conductivity.", "The grains' walls are taken to scatter every phonon. The conductivity in grains includes 0.55 W/(m K) of tunnelling, which was calculated again with the walls' scattering added to the modes' widths. The values by axis within one grain include tunnelling.", "Tunnelling isn't calculated again for the mean values without four-phonon scattering and with one isotope of each element, but is held at 0.55 W/(m K).", "By the fitted force constants, the lowest optical mode at Γ is 43 cm⁻¹, moving the atoms mostly along b, with 47% of its kinetic energy on Se, 31% on Zn and 22% on O; and the lowest mode of the waves that double the cell, at q = (0, 1/2, 0), is 23 cm⁻¹, moving the atoms mostly along c, with 38% of its kinetic energy on Se, 37% on Zn and 26% on O. Under 40 cm⁻¹ the fit can be off by tens of cm⁻¹, and can hide a weak instability. A mode can be low because its atoms are heavy, so these shares needn't show which atom is held most loosely.", "At 600 K its phonons are strongly damped. Heat then also shifts their frequencies, which is left out, and can change the value by a third or more.", "A separate calculation of its harmonic spectrum, by frozen waves, found no imaginary mode at its own wavevectors.", "The remaining notes are on the crystal's structure and ground state.", "Only estimates put some other structures of this formula higher, so one may still be lower. They rest partly on a stored DFT result in the DFT code's r²SCAN+rVV10, shifted by a fit to the scale of the DFT code's r²SCAN, and partly on a structure that a learned potential relaxed, and DFT didn't."]}, "run_times": {"this_property": ["Drawing of randomly displaced supercells: 3 s on 4 vCPUs (AMD EPYC).", "r²SCAN single point, 40 runs: from 10 s (120 atoms, 2 k-points) to 83 s (200 atoms, 6 k-points) on 16 vCPUs (AMD EPYC), summing to 17 min.", "r²SCAN DFPT permittivity and Born charges with their ground state (40 atoms, 18 k-points, further k-points of its own for the field's response): 35 s on 16 vCPUs (Intel Xeon).", "phono3py and FourPhonon, phonon Boltzmann transport with three-phonon scattering and randomly sampled four-phonon processes, after a fit of force constants to given forces (40 atoms, 105 three-phonon q-points): 7.7 min on 16 vCPUs (AMD EPYC).", "Together these used 6.8 vCPU-hours."]}}